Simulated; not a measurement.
{"formula": "YMgAl", "space_group": "P-62m", "property": "phonon-limited electrical resistivity", "method": {"name": "Harmonic phonons and their coupling to the electrons by linear response in r²SCAN, without spin–orbit coupling, and then the Boltzmann equation, whose result our own script scales to the converged plasma energy", "program": "dft", "known_error": "In our tests it gave 0.35 to 1.6 times the measured resistivities of 37 compounds, and typically 0.85 times."}, "notes": ["The mesh of phonons stands for a supercell 14 Å wide. The electrons' smearing of 0.4 eV, with which the phonons were calculated, can hide a weak charge-density wave. For the sums over the Fermi surface, the phonons and their coupling were interpolated onto a much denser mesh.", "The resistivity that is given without an axis is the inverse of the conductivity's mean over directions, the mean free path is a mean too, and the plasma energy a root mean square.", "In our tests on 20 superconductors, λ in r²SCAN was typically 1.5 times the value inferred from experiment."], "caution": "The crystal's structure or ground state is in some doubt; see the notes after the results.", "values": {"resistivity_300K_microohm_cm": 36, "resistivity_by_axis_300K_microohm_cm": {"a": 55, "c": 21}, "resistivity_rise_300K_percent_per_K": 0.37, "resistivity_77K_microohm_cm": 5.2, "resistivity_of_8nm_wire_along_best_of_three_axes_300K_microohm_cm": null, "current_weighted_mean_free_path_300K_nm": 21, "drude_lifetime_300K_fs": 42, "electronic_thermal_conductivity_by_wiedemann_franz_300K_W_per_m_K": 21, "plasma_energy_eV": 1.8, "plasma_energy_by_axis_eV": {"a": 1.4, "c": 2.4}, "root_mean_square_fermi_speed_1e6_m_per_s": 0.44, "states_of_both_spins_at_fermi_level_per_eV_per_atom": 0.16, "electron_phonon_coupling_lambda": 0.1, "transport_electron_phonon_coupling": 0.11, "phonon_energy_below_which_half_of_the_transport_coupling_lies_meV": 16, "phonon_energy_below_which_half_of_the_resistivity_at_77K_lies_meV": 13}, "structure": {"cell": {"a": 7.361, "c": 4.551}, "sites": [["Y", "3f", 0.4332, 0, 0], ["Mg", "3g", 0.7591, 0, 0.5], ["Al", "1a", 0, 0, 0], ["Al", "2d", "1/3", "2/3", 0.5]], "relaxed_in": "r²SCAN", "starting_structure": "a calculated one from the Materials Project"}, "ground_state": {"method": "r²SCAN", "program": "dft", "energy_above_hull_meV_per_atom": 0, "magnetic_order": "none"}, "notes_on_the_results": {"notes": ["In μΩ cm, the resistivity is 1207 times the transport coupling, λ_tr, over the square of the plasma energy in eV, times 0.94 for how fully 300 K excites the phonons, and times 0.98 for the rest: the current favours the states that scatter least, and the bands change within kT of the Fermi level. The rise with temperature and the value at 77 K are by Ziman's formula, which at 77 K lay 10 to 80% above the full Boltzmann equation in our tests.", "A square wire 8 nm wide along c, the best of three directions at right angles, would have 43.8 μΩ cm, if its walls scatter every electron diffusely. That isn't converged, so it isn't among the values.", "The mean free path isn't scaled to the converged plasma energy, and its convergence with the mesh for the Fermi surface wasn't checked. With an eighth of the points on the mesh for the Fermi surface, the resistivity comes out 9% lower, and changes by up to 14% along single directions, and the wire's differs by 82%. The density of states on the mesh for the Fermi surface is 3% above the converged one, so λ is probably about as much too high. The figure that is given for the states at the Fermi level is the converged one, and not the mesh's. The phonons' own mesh wasn't refined. At q = (0, 0, 0.5) and q = (0.5, 0, 0.5) in the reciprocal axes of the cell that is given, where a distortion would double the primitive cell, the phonons are merely interpolated, so an instability there could be missed.", "The remaining notes are on the crystal's structure and ground state.", "Learned potentials relaxed some other structures of this formula and put them higher, and DFT didn't calculate them, so one may still be lower."]}, "run_times": {"this_property": ["r²SCAN single point, 2 runs (9 atoms): 7 s (45 k-points) and 18 s (539 k-points) on 4 vCPUs (AMD EPYC).", "r²SCAN relaxation (9 atoms, 200 k-points, 2 steps): 14 s on 4 vCPUs (AMD EPYC).", "r²SCAN DFPT electron–phonon coupling with its ground state, Boltzmann resistivity and Eliashberg equations (9 atoms, 96 k-points, 12-point q-mesh, 2,592-point fine k- and q-mesh): 26 min on 16 vCPUs (AMD EPYC).", "Together these used 6.9 vCPU-hours."]}}